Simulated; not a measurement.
{"formula": "PbSn3Te4", "space_group": "Pm-3m", "property": "Bader charges", "method": {"name": "r²SCAN+rVV10, with Bader's analysis of the density", "program": "our DFT code", "known_error": "In our tests on over 100 crystals, our DFT code's and VASP's mean charges of an element differed by 0.01 e in the median, and by about 0.3 e at most, in perchlorates, where our DFT code's match a calculation with all the electrons."}, "notes": ["A Bader charge is not an oxidation state: in a salt it's usually smaller, and in an alloy it also counts how the atoms share the space.", "Our own script averages the atoms' charges, and gives any maximum of the density on a bond between two like atoms of a non-metal or metalloid to those atoms.", "The values leave out spin–orbit coupling.", "The remaining notes are on the crystal's structure and ground state.", "Without spin–orbit coupling, the gap in r²SCAN+rVV10 of a compound of Pb, Bi or Po can be far wider than the real one, as it is in PbTe and Bi₂Te₃."], "structure": {"cell": {"a": 6.375}, "sites": [["Pb", "1a", 0, 0, 0], ["Sn", "3c", 0, 0.5, 0.5], ["Te", "1b", 0.5, 0.5, 0.5], ["Te", "3d", 0.5, 0, 0]], "relaxed_in": "r²SCAN+rVV10", "starting_structure": "an ordered model of a disordered alloy, made by putting other elements into a structure from the Materials Project or the Crystallography Open Database and relaxing it with the learned potential PET-OMat"}, "values": {"mean_charges_e": {"Pb": 0.74, "Sn": 0.69, "Te": -0.7}, "mean_basin_volumes_Å3": {"Pb": 26.6, "Sn": 26.3, "Te": 38.4}}, "ground_state": {"method": "r²SCAN+rVV10", "program": "our DFT code", "energy_above_hull_meV_per_atom": 5, "magnetic_order": "none"}, "run_times": {"this_property": ["Our DFT code, r²SCAN+rVV10 single point with Bader charges (8 atoms, 500 k-points): 17 s on 4 vCPUs (AMD EPYC)."]}}